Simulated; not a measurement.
{"formula": "C12H13NO4S", "space_group": "P-1", "property": "Bader charges", "method": {"name": "r²SCAN+rVV10, with Bader's analysis of the density", "program": "our DFT code", "known_error": "In our tests on over 100 crystals, our DFT code's and VASP's mean charges of an element differed by 0.01 e in the median, and by about 0.3 e at most, in perchlorates, where our DFT code's match a calculation with all the electrons."}, "notes": ["Sites are numbered by element in the order of the structure's list, and are given only where an element's atoms differ by 0.05 e or more.", "A Bader charge is not an oxidation state: in a salt it's usually smaller, and in an alloy it also counts how the atoms share the space.", "Our own script averages the atoms' charges, and gives any maximum of the density on a bond between two like atoms of a non-metal or metalloid to those atoms.", "The remaining notes are on the crystal's structure and ground state.", "In a crystal of molecules, the gap in r²SCAN+rVV10 was typically 35 to 45% narrower than by G₀W₀ in our tests."], "structure": {"cell": {"a": 5.853, "b": 8.166, "c": 12.833, "alpha": 106.75, "beta": 92.16, "gamma": 105.6}, "sites": [["C", "2i", 0.0657, 0.2162, 0.1618], ["C", "2i", 0.1002, 0.164, 0.2539], ["C", "2i", 0.0951, 0.7091, 0.2716], ["C", "2i", 0.0922, 0.9341, 0.7081], ["C", "2i", 0.1299, 0.3747, 0.7857], ["C", "2i", 0.148, 0.3352, 0.5567], ["C", "2i", 0.1648, 0.8309, 0.8918], ["C", "2i", 0.205, 0.3726, 0.8972], ["C", "2i", 0.2935, 0.7896, 0.2162], ["C", "2i", 0.2762, 0.5035, 0.6475], ["C", "2i", 0.3226, 0.9818, 0.7623], ["C", "2i", 0.3586, 0.9289, 0.8544], ["H", "2i", 0.0643, 0.9754, 0.6369], ["H", "2i", 0.1061, 0.2505, 0.9126], ["H", "2i", 0.1315, 0.363, 0.479], ["H", "2i", 0.2165, 0.2933, 0.1327], ["H", "2i", 0.1763, 0.4861, 0.9597], ["H", "2i", 0.1958, 0.7904, 0.9631], ["H", "2i", 0.1762, 0.602, 0.663], ["H", "2i", 0.2784, 0.1968, 0.2958], ["H", "2i", 0.2343, 0.2299, 0.5487], ["H", "2i", 0.3957, 0.3858, 0.9039], ["H", "2i", 0.4529, 0.5608, 0.628], ["H", "2i", 0.4886, 0.96, 0.3631], ["H", "2i", 0.4629, 0.0366, 0.1042], ["O", "2i", 0.2435, 0.932, 0.4684], ["O", "2i", 0.2842, 0.6295, 0.435], ["O", "2i", 0.2852, 0.7358, 0.116], ["O", "2i", 0.3158, 0.4637, 0.7474], ["N", "2i", 0.485, 0.9222, 0.2803], ["S", "2i", 0.1454, 0.7409, 0.4122]], "relaxed_in": "r²SCAN+rVV10", "starting_structure": "a measured one from the Crystallography Open Database"}, "values": {"mean_charges_e": {"C": 0.2, "H": 0.12, "O": -1.28, "N": -1.32, "S": 2.59}, "charges_of_unlike_sites_e": {"C1": -0.04, "C2": -0.05, "C3": -0.21, "C4": -0.05, "C5": 0.62, "C6": -0.18, "C7": -0.05, "C8": -0.01, "C9": 1.54, "C10": 0.46, "C11": 0.36, "C12": -0.02, "H1": 0.07, "H2": 0.07, "H3": 0.13, "H4": 0.06, "H5": 0.1, "H6": 0.1, "H7": 0.08, "H8": 0.04, "H9": 0.12, "H10": 0.08, "H11": 0.1, "H12": 0.48, "H13": 0.08, "O1": -1.38, "O2": -1.38, "O3": -1.23, "O4": -1.14}, "mean_basin_volumes_Å3": {"C": 9.7, "H": 5.7, "O": 16.4, "N": 13.5, "S": 6.7}}, "ground_state": {"method": "r²SCAN+rVV10", "program": "our DFT code", "energy_above_hull_meV_per_atom": 230, "magnetic_order": "none"}, "notes_on_the_results": {"notes": ["The remaining notes are on the crystal's structure and ground state.", "Its volume ends 7% smaller than in the measured structure from which it began. The calculation leaves out thermal and zero-point expansion."]}, "run_times": {"this_property": ["Our DFT code, r²SCAN+rVV10 single point with Bader charges (62 atoms, 96 k-points): 74 s on 16 vCPUs (Intel Xeon)."]}}